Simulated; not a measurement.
{"material": "amorphous As₅₀S₅₀", "family": "infrared chalcogenide glasses", "design": {"base": "As", "second": "S", "second_percent": 50, "third": null, "third_percent": 0, "fourth": null, "fourth_percent": 0}, "nominal_atomic_percent": {"As": 50.0, "S": 50.0}, "method": "One cell of this glass, which learned potentials quenched from the melt and DFT then relaxed. One cell's values scatter about the glass's. The melts were cooled under a load, which was chosen to bring six trial glasses near their measured densities. So fast a quench leaves more disorder than a real glass has, and the composition may really crystallise or unmix. VASP then calculated the cells in r²SCAN+rVV10 at one k-point, without spin. A cell counts as relaxed if no force is over 0.15 eV/Å. A learned potential proposes how the ions follow a strain or a field, and directions in which it slides are pinned. That can leave one cell's modulus a fifth too high. The moduli are Voigt's averages, an upper bound. Neighbours are counted within 0.4 Å of the sum of their covalent radii but not across four-membered rings, and their means are over the atoms. The mean bond length averages each kind of bond's median. The formation energy is from the elements' crystals and molecules, whose runs had their own cutoff and k-meshes, with no correction. The electrons' responses are plain r²SCAN's. The spectrum is of independent electrons on a finer mesh, with the empty bands raised by HSE06's shift. Tauc's line is fitted where α is 100,000 to 400,000 per cm. The index is at 1550 nm, from that spectrum alone. The index leaves out the defects' absorption, below the Tauc gap or under 0.25 eV in r²SCAN. A nearly gapless cell's index can be a fifth from the others'.", "check_against_measurements": {"summary": "Against measurements on chalcogenide films and glasses, this method's mean error, and its root-mean-square error in a change, were: density 3% low and 4% (32 cases, and 1 with no value); Young's modulus 14% low and 20% (32 cases); index 7% high and 11% (18 cases); dielectric constant κ 4% high and 24% (8 cases, and 2 with no value); Tauc gap 22% low and 29% (27 cases). Over amorphous materials of all sorts, they were 1% high and 2% for 50 bond lengths, and 1% high and 13% for 53 coordination numbers. Between like materials the Tauc gap did no better than predicting no change. There were too few cases to judge dielectric constant κ. No formation energy or thermal conductivity was compared.", "properties": {"density": {"bar": "met", "least_change_taken_as_resolved": "10%"}, "Young's modulus": {"bar": "missed, with an error in a change of 20%, against a bar of 13% and 44% for predicting no change", "least_change_taken_as_resolved": "22%"}, "refractive index": {"bar": "missed, with an error in a change of 11%, against a bar of 3.5% and 22% for predicting no change", "least_change_taken_as_resolved": "13%"}, "mean bond length": {"bar": "missed, with an error in a change of 2.7% among films, against a bar of 2% and 22% for predicting no change", "least_change_taken_as_resolved": "4%"}, "mean coordination number": {"bar": "missed, with an error in a change of 13% (15% among films), against a bar of 10% and 69% for predicting no change", "least_change_taken_as_resolved": "17%"}}, "failed": {"Tauc gap, between like materials": "an error in a change of 29%, against a bar of 9% and 24% for predicting no change"}}, "atoms_in_the_cell": {"As": 50, "S": 50}, "density_g_per_cm3": 3.433, "youngs_modulus_gpa": 16.785, "mean_coordination": 2.5, "mean_bond_length_angstrom": 2.324, "formation_energy_ev_per_atom": -0.037, "bulk_modulus_gpa": 14.232, "shear_modulus_gpa": 6.439, "failures": [], "structure_from_the_learned_potential": {"cubic_cell_side_angstrom": 13.679, "positions_angstrom": {"As": [[4.337, 6.129, 12.737], [8.946, 8.02, 8.499], [8.142, 5.671, 3.161], [11.503, 6.15, 4.379], [0.988, 7.073, 7.243], [0.398, 5.168, 13.291], [4.258, 2.923, 7.08], [3.232, 8.29, 13.542], [11.687, 6.775, 11.987], [8.659, 10.922, 2.253], [10.901, 5.591, 0.378], [5.525, 8.973, 0.452], [1.504, 1.35, 11.287], [5.323, 8.3, 2.88], [12.786, 10.311, 7.781], [7.365, 5.378, 9.707], [3.723, 2.162, 12.219], [8.12, 1.825, 12.179], [8.216, 1.287, 4.231], [9.207, 12.314, 10.805], [8.599, 0.403, 9.207], [12.104, 13.238, 5.808], [13.092, 9.824, 12.639], [10.1, 0.351, 12.407], [6.438, 0.143, 12.826], [11.384, 3.189, 6.227], [9.655, 8.183, 11.855], [6.953, 0.165, 6.156], [5.698, 7.175, 9.151], [9.751, 8.95, 3.311], [4.588, 11.32, 6.325], [0.236, 1.118, 5.109], [10.944, 9.243, 0.08], [6.201, 2.734, 8.668], [1.394, 12.112, 0.585], [10.977, 0.952, 8.886], [2.412, 6.816, 4.083], [13.324, 4.983, 9.535], [3.971, 11.699, 2.462], [8.358, 3.015, 0.676], [0.074, 12.385, 10.156], [12.119, 0.253, 2.104], [8.031, 8.854, 5.172], [1.614, 1.999, 1.271], [5.534, 2.509, 2.737], [4.533, 6.563, 6.952], [11.781, 11.976, 3.72], [13.513, 5.21, 3.067], [3.602, 7.113, 10.583], [2.856, 13.175, 7.981]], "S": [[3.319, 4.86, 7.84], [13.581, 8.781, 6.272], [12.478, 11.881, 11.972], [8.643, 7.536, 1.964], [4.907, 12.243, 8.406], [11.623, 5.429, 6.512], [12.298, 3.832, 0.004], [3.337, 13.138, 5.75], [9.701, 9.156, 6.714], [0.325, 1.382, 13.199], [11.48, 1.5, 11.004], [6.345, 7.09, 13.19], [6.165, 3.67, 0.901], [13.498, 2.557, 6.799], [7.272, 4.478, 7.631], [0.662, 7.308, 2.734], [10.395, 3.038, 8.253], [3.547, 9.648, 3.402], [3.031, 8.182, 7.487], [9.054, 4.772, 13.061], [11.263, 5.235, 10.435], [10.13, 0.889, 1.74], [3.549, 1.11, 0.541], [10.284, 9.169, 9.891], [0.204, 10.258, 1.046], [2.104, 4.164, 0.722], [10.125, 4.589, 3.487], [6.837, 0.634, 2.543], [0.096, 12.009, 6.663], [6.868, 9.052, 8.878], [2.08, 12.784, 11.112], [9.554, 12.116, 3.984], [0.145, 7.194, 9.338], [0.723, 10.335, 9.388], [1.567, 4.736, 4.455], [7.248, 11.956, 11.832], [1.094, 4.451, 11.226], [1.85, 12.447, 2.814], [6.428, 11.9, 5.149], [7.829, 6.605, 5.216], [5.643, 4.092, 10.433], [2.881, 1.745, 8.433], [3.508, 9.173, 11.443], [4.978, 0.627, 11.142], [8.664, 12.902, 7.277], [4.155, 6.353, 2.633], [6.883, 3.17, 4.499], [12.667, 2.054, 3.506], [10.157, 11.292, 0.584], [3.546, 11.3, 0.267]]}}, "structure_relaxed_by_dft": {"cubic_cell_side_angstrom": 13.728, "positions_angstrom": {"As": [[4.098, 6.32, 12.661], [8.817, 8.173, 8.486], [8.224, 5.552, 3.16], [11.687, 6.293, 4.514], [0.911, 6.917, 7.29], [0.511, 5.285, 13.259], [4.533, 3.072, 7.505], [3.234, 8.53, 13.625], [11.748, 6.766, 11.85], [8.596, 10.909, 2.203], [11.018, 5.866, 0.347], [5.595, 9.106, 0.274], [1.555, 1.313, 11.431], [5.378, 8.602, 2.779], [12.964, 10.368, 7.693], [7.366, 5.767, 10.082], [3.725, 2.256, 12.398], [8.416, 1.996, 12.193], [8.373, 0.923, 4.436], [9.45, 12.372, 11.203], [8.889, 0.182, 9.331], [12.104, 13.118, 5.675], [13.171, 9.724, 12.608], [10.395, 0.544, 12.545], [6.691, 0.395, 12.997], [11.261, 3.191, 6.064], [9.72, 8.189, 11.761], [7.089, 13.677, 6.469], [5.625, 7.427, 9.253], [9.512, 8.825, 3.229], [4.268, 11.581, 6.354], [13.672, 1.023, 4.588], [10.997, 9.14, 13.724], [6.472, 2.866, 9.165], [1.409, 12.113, 0.456], [11.222, 0.759, 8.779], [2.199, 7.262, 3.709], [13.381, 4.888, 9.541], [3.964, 11.966, 2.408], [8.688, 3.101, 0.685], [0.278, 12.327, 10.116], [11.762, 13.557, 1.874], [7.888, 8.732, 5.149], [1.623, 2.096, 1.348], [5.837, 2.542, 3.073], [4.608, 6.574, 7.093], [11.655, 11.74, 3.696], [13.637, 5.021, 3.363], [3.416, 7.455, 10.516], [2.669, 13.571, 7.993]], "S": [[3.527, 4.968, 8.248], [13.575, 8.634, 6.298], [12.636, 11.776, 11.872], [8.348, 7.448, 1.902], [4.51, 12.31, 8.506], [11.461, 5.381, 6.58], [12.457, 4.086, 0.237], [3.366, 13.636, 5.826], [9.651, 9.097, 6.63], [0.359, 1.336, 13.36], [11.842, 1.295, 10.861], [6.177, 7.045, 13.155], [6.458, 3.481, 1.056], [13.507, 2.701, 6.105], [7.538, 4.652, 8.136], [0.399, 6.973, 2.258], [10.51, 2.828, 8.166], [3.562, 9.916, 3.317], [2.926, 8.096, 7.146], [9.172, 4.957, 13.141], [11.329, 5.055, 10.479], [9.626, 0.198, 1.576], [3.605, 1.249, 0.714], [10.246, 9.298, 9.824], [0.3, 10.215, 0.95], [2.14, 4.245, 0.702], [10.374, 4.838, 3.344], [6.711, 0.45, 2.96], [0.176, 11.943, 6.374], [6.761, 9.3, 8.83], [2.209, 12.799, 11.191], [9.436, 11.855, 4.113], [0.113, 7.128, 9.419], [0.913, 10.313, 9.252], [1.819, 5.208, 4.603], [7.386, 12.183, 12.069], [1.059, 4.303, 11.237], [1.775, 12.563, 2.685], [6.315, 11.824, 5.448], [7.767, 6.482, 5.181], [5.903, 4.23, 10.897], [2.941, 1.988, 8.69], [3.259, 9.449, 11.52], [5.132, 0.808, 11.341], [8.686, 12.509, 7.577], [4.143, 6.663, 2.626], [7.361, 3.06, 4.685], [12.12, 1.73, 3.128], [10.196, 11.168, 0.55], [3.671, 11.515, 0.204]]}}, "run_times": ["melt and quench on a learned NEP in LAMMPS, and an anneal on PET-MAD-S 1.6, 6 runs (100 atoms): 1,675 to 1,736 s each on 4 vCPUs (AMD EPYC).", "r²SCAN+rVV10 relaxation in VASP, 6 runs (100 atoms): 308 to 1,098 s each on 16 vCPUs (AMD EPYC, Intel Xeon).", "r²SCAN response to a field in VASP, 3 runs (100 atoms): 1,022 to 1,835 s each on 16 vCPUs (AMD EPYC, Intel Xeon).", "r²SCAN+rVV10 force constants in VASP, 3 runs (100 atoms): 373 to 433 s each on 16 vCPUs (AMD EPYC).", "r²SCAN+rVV10 elastic constants in VASP, 6 runs (100 atoms): 859 to 1,997 s each on 16 vCPUs (AMD EPYC, Intel Xeon).", "HSE06 levels in VASP, 4 runs (100 atoms): 149 to 229 s each on 16 vCPUs (AMD EPYC).", "r²SCAN optical spectrum in VASP, 4 runs (100 atoms): 409 to 986 s each on 16 vCPUs (AMD EPYC, Intel Xeon).", "r²SCAN response to a field in VASP, with no result: 3,885 s on 16 vCPUs (Intel Xeon)."]}